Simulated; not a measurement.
{"property": "migration barrier of a dopant or an impurity", "host": "Ta", "host_structure": "bcc", "guest": "Pd", "defect": "Pd on a site of Ta, paired with a vacancy of Ta", "definition": "The highest point of the lowest path that was found on which the guest can travel without end in at least one direction, counted from the defect's lowest form (a form is a relaxed local minimum). As for diffusion in equilibrium, the path needn't pass through that form, though a guest that starts there has to get out of it first. Only paths on which the vacancy stays within 4.7 Å of the guest's site count, so the path has any way that the vacancy needs round the guest as well as their exchange. It leaves out the energy to form the vacancy.", "method": "Plane-wave PAW DFT in our DFT code, on the host's r²SCAN lattice, with the supercell fixed and all atoms free. Forms were relaxed from many starts and joined by climbing-image elastic bands, in r²SCAN at 420 eV, in 128 sites with 2×2×2 k-points. In all it took 8 relaxations and 9 bands in r²SCAN. r²SCAN's barrier is from single points on the deciding structures, at 520 eV with 4×4×4 k-points. It has no spin polarisation. There is no zero-point, thermal, spin–orbit or added dispersion term.", "known_errors": "r²SCAN missed 10 measured activation energies of solutes in Cu and Al by 0.23 eV on average (at worst 0.56 too low). No other host was checked. The search can miss a lower form or path. A second one, with other random starts and twice the effort, moved 3 of 97 barriers by over 0.1 eV. VASP, on the same structures, came within 0.02 eV of 18 r²SCAN barriers of closed-shell defects in hosts with a gap, on average, and 0.11 at worst.", "migration_barrier_eV": {"r2SCAN": 1.51}, "r2SCAN_barrier_is_for_travel": "in all three dimensions", "highest_hop_in_which_the_guest_moves": {"top_over_the_lowest_form_eV": {"r2SCAN": 1.51}, "top_over_its_own_lower_end_in_r2SCAN_as_relaxed_eV": 1.16}, "diffusion_by_thermal_vacancies": {"about": "The activation energy is the formation energy, less the binding (positive if they attract), plus the migration barrier, all in r²SCAN.", "r2SCAN_vacancy_formation_eV": 3.05, "r2SCAN_binding_of_the_lowest_pair_eV": 0.27, "r2SCAN_activation_energy_eV": 4.28}, "directions": {"about": "These are r²SCAN's as relaxed, and those by extent count from form A. Directions and planes are in the conventional cell, and stand for their equivalents, which together may span more dimensions than one path does. All but the lowest had a lighter search, and so are upper bounds.", "r2SCAN_barriers_by_extent_of_travel_eV": {"in all three dimensions": 1.54}}, "path": {"about": "Structures and energies here are r²SCAN's as relaxed, before the final single points, and energies count from form A. A letter stands for all of a form's copies by symmetry, and a hop may be taken either way. Up to five of the lowest forms are listed, with those on the path. Other atoms than those named may lie well off their sites.", "forms": {"A": {"r2SCAN_energy_eV": 0.0, "is": "Pd on a site of Ta, with a site of Ta empty 3.3 Å from its own. Nearest to the guest are 8 Ta at 2.84 to 2.86 Å and 5 Ta at 3.28 to 3.30 Å."}, "B": {"r2SCAN_energy_eV": 0.37, "is": "Pd on a site of Ta, with a site of Ta empty 4.7 Å from its own. Nearest to the guest are 8 Ta at 2.85 to 2.93 Å and 6 Ta at 3.31 to 3.33 Å."}, "C": {"r2SCAN_energy_eV": 0.38, "is": "Pd on a site of Ta, with a site of Ta empty 2.9 Å from its own. Nearest to the guest are 7 Ta at 2.83 to 2.86 Å and 6 Ta at 3.25 to 3.32 Å."}}, "hops": [{"hop": 1, "between": ["C", "A"], "largest_moves": "Ta by 2.6 Å", "r2SCAN_energies_along_it_eV": [0.38, 0.53, 0.86, 1.02, 0.83, 0.3, 0.0]}, {"hop": 2, "between": ["C", "C"], "largest_moves": "Pd by 2.9 Å", "r2SCAN_energies_along_it_eV": [0.38, 0.73, 1.43, 1.54, 1.53, 1.14, 0.61, 0.38], "is_the_highest": true}], "a_sequence_of_hops_that_repeats": [1, 2, 1], "at_the_highest_saddle": "Nearest to the guest are 6 Ta at 2.78 Å and at least 6 Ta at 3.43 Å."}, "r2SCAN_as_relaxed_by_sites_in_the_supercell_eV": {"128": 1.54}, "structures": {"about": "The cells are the host's r²SCAN ones. The atoms are those within 4.5 Å of the guest, in Å from it, as r²SCAN relaxed them. The saddle needn't lie beside the lowest form.", "space_group": "Im-3m (229)", "conventional_cell_ang": [[3.305, 0.0, 0.0], [0.0, 3.305, 0.0], [0.0, 0.0, 3.305]], "supercell_ang": [[0.0, 13.219, 0.0], [13.219, 0.0, 0.0], [0.0, 0.0, -13.219]], "lowest_form": ["Pd 0.00 0.00 0.00", "Ta -1.60 -1.66 1.66", "Ta -1.60 1.66 -1.66", "Ta -1.60 1.66 1.66", "Ta -1.60 -1.66 -1.66", "Ta 1.77 -1.58 1.58", "Ta 1.77 1.58 -1.58", "Ta 1.77 1.58 1.58", "Ta 1.77 -1.58 -1.58", "Ta -3.28 0.00 0.00", "Ta 0.06 -3.30 0.00", "Ta 0.06 0.00 3.30", "Ta 0.06 0.00 -3.30", "Ta 0.06 3.30 0.00"], "highest_saddle": ["Pd 0.00 0.00 0.00", "Ta 0.79 0.79 2.54", "Ta 0.79 -2.54 -0.79", "Ta -2.54 0.79 -0.79", "Ta 2.55 -0.79 0.79", "Ta -0.79 2.55 0.79", "Ta -0.79 -0.79 -2.55", "Ta 0.74 -2.37 2.37", "Ta -2.37 -2.37 -0.74", "Ta -2.37 0.74 2.37", "Ta 2.37 -0.74 -2.37", "Ta 2.37 2.37 0.74", "Ta -0.74 2.37 -2.37", "Ta -2.40 -2.40 2.40", "Ta 2.40 2.40 -2.40", "Ta -0.81 -0.81 4.21", "Ta -0.81 -4.21 0.81", "Ta -4.21 -0.81 0.81", "Ta 4.21 0.81 -0.82", "Ta 0.81 4.21 -0.82", "Ta 0.81 0.82 -4.21"]}, "warnings_in_any_run_including_those_set_aside": {"cutoff_below_recommended": "The cutoff of 420 eV is below the recommended 500 eV."}, "run_times": ["a stretch of the search, which is many r²SCAN relaxations and elastic bands, in our DFT code (127 atoms): 5,338 s on 32 vCPUs (AMD EPYC).", "r²SCAN single point, at the higher cutoff and on the finer mesh, in our DFT code, 2 runs (127 atoms): 469 to 529 s each on 16 vCPUs (AMD EPYC).", "r²SCAN relaxation and single point of a cell without the pair, in our DFT code, 3 runs (127 to 128 atoms): 562 to 767 s each on 16 vCPUs (AMD EPYC)."]}